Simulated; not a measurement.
{"formula": "CsYIn2Cl6", "space_group": "R3", "property": "orbital make-up of the electronic states", "method": {"name": "r²SCAN+rVV10, with Löwdin's projections of the states", "program": "our DFT code", "known_error": "In our tests on 61 crystals, our DFT code and VASP agreed within 0.05 eV on a centre and 1 point on a share nine times in ten, but another choice of orbitals often changes a share by 10 to 60% of itself, and typically moves a centre by 0.1 eV, or by 0.3 for an early metal's d and 0.7 for a metal's p."}, "notes": ["Our DFT code projects the states on free atoms' orbitals, made orthogonal by Löwdin's method, and our own script averages over energy, so counts and shares are approximate.", "A shell's centre is the mean energy of the middle 80% of its filled states, over all its element's atoms, and its marks are the means around their 10% and 90% points. Its count includes its share of the bonds, so a formally empty shell has one too.", "Energies are from the valence-band top, and states are counted down to −17 eV. A shell may have gaps between its marks, so its centre is a mean and needn't be a level. Weight in a distant band can pull a mark far out, and the centre too.", "The shares of the highest filled and the lowest empty state are means over any states that are degenerate with them. Those within 0.3 eV can differ, since a flatter band nearby can outweigh that state.", "The rest of the states lies in shells that aren't named, such as most elements' outer s, or in no orbital, as between the atoms. Most metals' empty p shells aren't projected on, so their neighbours' counts and shares take in part of that weight.", "The empty d shell of Cs isn't projected on, so the other atoms' shares take in part of that weight.", "The d shell of Y is wide enough to take in part of the neighbours' states, so its weight in the filled states can be too high.", "These states are calculated without spin–orbit coupling, which would split Cs 5p and In 5p.", "The remaining notes are on the crystal's structure and ground state.", "The gap of a halide in r²SCAN+rVV10 is typically 25 to 35% too narrow, by our tests."], "caution": "The crystal's structure or ground state is in some doubt; see the notes after the results.", "values": {"filled_shells": {"Cs 5p": {"electrons_per_atom": 6.0, "centre_eV": -7.2, "lower_mark_eV": -7.2, "upper_mark_eV": -6.7}, "Y 4d": {"electrons_per_atom": 1.6, "centre_eV": null, "lower_mark_eV": null, "upper_mark_eV": -1.9}, "In 5s": {"electrons_per_atom": 1.9, "centre_eV": -1.88, "lower_mark_eV": -4.5, "upper_mark_eV": -0.1}, "In 5p": {"electrons_per_atom": 0.8, "centre_eV": null, "lower_mark_eV": null, "upper_mark_eV": -1.1}, "Cl 3p": {"electrons_per_atom": 5.5, "centre_eV": -2.43, "lower_mark_eV": -3.6, "upper_mark_eV": -1.4}}, "shares_within_0.3_eV_of_the_valence_band_top_percent": {"In 5s": 52, "Cl 3p": 39, "In 5p": 5, "Y 4d": 2, "the rest": 2}, "shares_within_0.3_eV_of_the_conduction_band_bottom_percent": {"In 5p": 67, "Y 4d": 12, "Cl 3p": 5, "In 5s": 1, "the rest": 15}, "shares_of_the_highest_filled_state_percent": {"In 5s": 51, "Cl 3p": 39, "In 5p": 8, "Y 4d": 1, "the rest": 1}, "shares_of_the_lowest_empty_state_percent": {"In 5p": 68, "Y 4d": 7, "Cl 3p": 5, "the rest": 19}}, "structure": {"cell": {"a": 8.041, "c": 17.636}, "sites": [["Cs", "3a", 0, 0, 0], ["Y", "3a", 0, 0, 0.4634], ["In", "3a", 0, 0, 0.2389], ["In", "3a", 0, 0, 0.7594], ["Cl", "9b", 0.0532, 0.3039, 0.5379], ["Cl", "9b", 0.0333, 0.7688, 0.3626]], "relaxed_in": "r²SCAN+rVV10", "starting_structure": "a calculated one from the Alexandria database"}, "ground_state": {"method": "r²SCAN+rVV10", "program": "our DFT code", "energy_above_hull_meV_per_atom": 73, "magnetic_order": "none"}, "notes_on_the_results": {"notes": ["Part of Y 4d lies far down, among the s bands, which pull its lower mark down to −14.6 eV, and can pull its centre too, which comes out at −4.43 eV, so neither is given as a value.", "Part of In 5p lies far down, among the s bands, which pull its lower mark down to −14.7 eV, and can pull its centre too, which comes out at −4.68 eV, so neither is given as a value.", "The highest energy at which Cs 5p holds most of the states is −7.16 eV, and the next band begins 2.50 eV above that.", "The remaining notes are on the crystal's structure and ground state.", "The crystal's relaxation moved far from the starting structure."]}, "run_times": {"this_property": ["Our DFT code, r²SCAN+rVV10 single point with density of states (10 atoms, 4×4×4 k-mesh, 9×9×9 k-mesh for the density of states): 53 s on 16 vCPUs (Intel Xeon)."]}}